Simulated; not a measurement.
{"formula": "Ba2PtAu6Zn", "space_group": "C2/m", "property": "plasma frequency and Fermi velocity", "method": {"name": "r²SCAN", "program": "The DFT code and BoltzTraP2 26.3.1", "known_error": "In our tests on 28 metals, its plasma frequencies missed the measured ones by 13% in the median and were mostly too high, most of all in the magnets Fe and FeSn, at 1.7 and 2.6 times the measured."}, "notes": ["BoltzTraP2 interpolated the bands from 1721 irreducible k-points. The sums over the Fermi surface are at 300 K, without spin–orbit coupling. The plasma frequency is Drude's, unscreened. All electrons are taken to have one mean free path λ, which isn't calculated. Correlations that make electrons heavier are left out."], "values": {"plasma_frequency_eV": 3.59, "rms_fermi_velocity_1e5_m_per_s": 5.47, "resistivity_times_mean_free_path_1e-16_ohm_m2": 23.3, "lowest_plasma_frequency_eV": 2.82, "highest_plasma_frequency_eV": 4.12, "resistivity_times_mean_free_path_along_best_axis_1e-16_ohm_m2": 19.5, "resistivity_times_mean_free_path_along_worst_axis_1e-16_ohm_m2": 32.8}, "structure": {"cell": {"a": 13.024, "b": 5.623, "c": 9.016, "beta": 132.53}, "sites": [["Ba", "4i", 0.2698, 0, 0.8207], ["Pt", "2a", 0, 0, 0], ["Au", "4i", 0.2517, 0, 0.3788], ["Au", "8j", 0.0184, 0.2453, 0.2806], ["Zn", "2d", 0, 0.5, 0.5]], "relaxed_in": "r²SCAN", "starting_structure": "a calculated one from the Alexandria database"}, "ground_state": {"method": "r²SCAN", "program": "dft", "energy_above_hull_meV_per_atom": 97, "magnetic_order": "none"}, "notes_on_the_results": {"notes": ["The plasma frequency is 4.12 eV along b, 3.70 at 7° from c and 2.82 at 7° from the normal to the bc plane, with a root mean square of 3.59. On their own k-mesh, these sums have 0.40 states per eV and atom at the Fermi level.", "The resistivity times λ is 19.5 × 10⁻¹⁶ Ω m² along b, 21.2 at 15° from c and 32.8 at 15° from the normal to the bc plane, with a harmonic mean of 23.3."]}, "run_times": {"this_property": ["r²SCAN single point with band energies, 8 runs (10 atoms, 180 k-points): from 9 s (bands at 94 k-points) to 1.8 min (bands at 248 k-points) on 16 vCPUs, summing to 4.6 min.", "BoltzTraP2, band interpolation and Boltzmann transport, 4 runs (10 atoms, 4 bands): from 3 s (94 irreducible k-points) to 14 s (1,721 irreducible k-points) on 4 vCPUs (AMD EPYC), summing to 25 s.", "Together these used 75 vCPU-minutes."]}}